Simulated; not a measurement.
{"formula": "ZnIn2S4", "space_group": "P-3m1", "property": "relaxed structure and formation energy", "method": {"name": "r²SCAN+rVV10", "program": "dft", "known_error": "On layered crystals in our tests, it missed measured formation enthalpies by 0.08 eV per atom and volumes by 1.9% on average. Its competing phases and elements may have used any of our builds. Put on one zero, their energies agreed within 0.13 meV per atom in nine of ten, but about one magnetic run in fifty ended in another state."}, "notes": ["The hull is built from a list of measured and predicted phases of these elements, in the same method. Most of those were relaxed by a learned potential and then loosely by DFT, which in a few left the potential's cell as it was.", "A label such as In1 counts that element's sites, in the structure's order.", "The formation energy is relative to hcp Zn, fcc In and orthorhombic S₈."], "caution": "Some of these results are doubtful; see the notes after them.", "structure": {"cell": {"a": 3.883, "c": 24.776}, "sites": [["Zn", "2d", "1/3", "2/3", 0.0421], ["In", "2c", 0, 0, 0.2316], ["In", "2d", "1/3", "2/3", 0.6068], ["S", "2d", "1/3", "2/3", 0.1835], ["S", "2d", "1/3", "2/3", 0.4388], ["S", "2d", "1/3", "2/3", 0.703], ["S", "2d", "1/3", "2/3", 0.9384]], "relaxed_in": "r²SCAN+rVV10", "before_relaxation": {"source": "a calculated one from the Materials Project", "space_group": "P-3m1", "cell": {"a": 3.929, "c": 28.207}, "sites": [["Zn", "2d", "1/3", "2/3", 0.0364], ["In", "2c", 0, 0, 0.2323], ["In", "2d", "1/3", "2/3", 0.6245], ["S", "2d", "1/3", "2/3", 0.1896], ["S", "2d", "1/3", "2/3", 0.4161], ["S", "2d", "1/3", "2/3", 0.71], ["S", "2d", "1/3", "2/3", 0.9446]]}}, "values": {"formation_energy_eV_per_atom": -0.755, "energy_above_hull_meV_per_atom": 83, "cohesive_energy_eV_per_atom": 3.51, "band_gap_eV": 0.52, "gap_is_direct": true, "least_direct_gap_eV": 0.52, "density_g_per_cm3": 4.34, "volume_Å3_per_atom": 23.11, "magnetic_order": "none", "dimensions_of_bonding": 2, "is_polar": false, "nearest_neighbours_Å": {"Zn–S": 2.29, "In–S": 2.38}, "neighbours": {"Zn": "4 S (3 at 2.29 and 1 at 2.57 Å) [ZnS₄ tetrahedron, uneven bonds, angles 102 to 116°]", "In1": "6 S (3 at 2.54 and 3 at 2.77 Å) [InS₆ octahedron, angles 85 to 100°]", "In2": "4 S (1 at 2.38 and 3 at 2.51 Å) [InS₄ tetrahedron, angles 101 to 117°]", "S1": "3 In at 2.54 Å", "S2": "3 In at 2.51 Å", "S3": "4 In (1 at 2.38 and 3 at 2.77 Å)", "S4": "4 Zn (3 at 2.29 and 1 at 2.57 Å)"}, "shortest_distances_of_other_pairs_Å": {"Zn–Zn": 3.06, "In–In": 3.88}, "lowest_mixture_of_other_formulas": [{"formula": "In2S3", "space_group": "I4_1/amd", "share_of_atoms": 0.714, "formation_energy_eV_per_atom": -0.772, "structure_is_from": "the Materials Project"}, {"formula": "ZnS", "space_group": "F-43m", "share_of_atoms": 0.286, "formation_energy_eV_per_atom": -0.973, "structure_is_from": "the Materials Project"}], "energy_above_that_mixture_meV_per_atom": 74}, "measured": ["Measured on ZnIn2S4 (phase not stated): band gap 2.6 eV (single crystal, photoelectric measurements).", "Measured on ZnIn2S4 (hexagonal, P63mc): band gap 2.4 eV (powder, UV-vis diffuse reflectance).", "Measured on ZnIn2S4 (phase not stated): band gap 2.59 eV.", "Measured on ZnIn2S4 (phase not stated): band gap 2.99 eV (single crystal, 91 K).", "Measured on ZnIn2S4 (hexagonal, P63mc): band gap 2.5 eV (powder, 300 K, UV-Vis diffuse reflectance).", "Measured on ZnIn2S4 ((III)a layered polytype, R3m): density 4.38 g/cm³.", "Measured on ZnIn2S4 (layered hexagonal): density 4.38 g/cm³.", "Measured: volume 22.63 Å³/atom (diffraction)."], "notes_on_the_results": {"notes": ["DFT reaches this structure both by itself and after a learned potential has taken the relaxation's first steps. No distortion of lower symmetry was looked for, except any that an order of spins or orbitals brings, so the crystal may be unstable against one.", "With a gap as narrow as this crystal's, r²SCAN+rVV10 can put the wrong valley lowest, as it does in Ge.", "The crystal's relaxation moved far from the starting structure.", "Through its 4 S, Zn shares edges with 3 Zn, and corners with 6 Zn (Zn–S–Zn 116°). Through its 6 S, In1 shares edges with 6 In, and corners with 3 In (In–S–In 126°). Through its 4 S, In2 shares corners with 9 In (In–S–In 101 to 126°).", "The strongest bonds, judged by their lengths, form layers, and the shortest contact between those is Zn–S at 3.50 Å.", "The crystal lies 83 meV per atom above another structure of this formula, one from the Materials Project in space group Fd-3m. That structure has a formation energy of −0.838 eV per atom and 21.3 Å³ per atom, and is listed with 14 atoms in its primitive cell. On its own mesh of k-points, that structure's gap is 1.9 eV in r²SCAN+rVV10. The Materials Project or the COD lists a sample in that space group.", "No moments survive from a start with parallel spins.", "The band gap is direct, at Γ. The valence bands are as high at a point near k = (0.09, 0.09, 0), to within 0.01 eV. Here k is in the reciprocal axes of the conventional cell.", "At its size, the gap in r²SCAN+rVV10 is typically 20 to 40% too narrow, by our tests, and can be under half the real one."]}, "run_times": {"relaxation_and_ground_state": ["The learned potential PET-MAD, first guess at the structure, which DFT may not use (14 atoms): 10 s on 4 vCPUs (Intel Xeon).", "r²SCAN+rVV10 single point, 2 runs (14 atoms, 36 k-points, spin-polarised): 8 to 9 s each on 4 vCPUs (AMD EPYC).", "r²SCAN+rVV10 single point, 2 runs (14 atoms, 200 k-points): 4 to 7 s each on 16 vCPUs (AMD EPYC).", "r²SCAN+rVV10 relaxation, 3 runs (14 atoms): from 5 s (36 k-points, 8 steps) to 10 s (144 k-points, 7 steps) on 16 vCPUs (AMD EPYC), summing to 22 s.", "r²SCAN+rVV10 relaxation (14 atoms, 36 k-points, 5 steps): 10 s on 4 vCPUs (AMD EPYC).", "r²SCAN+rVV10 single point with band energies, 2 runs (14 atoms, 144 k-points): 6 s (bands at 18 k-points) and 10 s (bands at 72 k-points) on 16 vCPUs (AMD EPYC).", "Together these used 16 vCPU-minutes."]}}